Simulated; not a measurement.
{"property": "core-level binding energies and their shifts (XPS)", "surface": "bare RuAl(110)", "species": "AlHMe2 (hydridodimethylaluminium), adsorbed whole. Its Al is bonded to 2 Ru of the surface; 1 of its H is bonded to 1 Ru of the surface.", "structure_from": "r²SCAN+rVV10 in our DFT code relaxed it, after a search with a learned potential. It's the lowest structure found in which the adsorbate stays whole, but the search also met a lower product of a reaction. In that functional it lies at -2.87 eV from the clean slab and the free adsorbate.", "series": ["Core levels after adsorption of compounds of Al on bare RuAl(110), changing the ligands", "Core levels after adsorption of AlHMe2 on bare silicides and aluminides, changing the compound"], "slab": "The slab was cut from the bulk crystal, with 4 atomic layers. The lowest 2 are held at the bulk's places. Here its cell has 32 Ru, 33 Al, 7 H and 2 C in all, on 1.00 nm², which makes 1.00 of the added species per nm².", "definition": "A binding energy is the energy that takes one electron out of that atom's core shell, with the other electrons relaxed and the nuclei held, as in the main line of an X-ray photoelectron spectrum (XPS). It counts from the Fermi level. For a shift from a gas, the clean face's work function is added. A shift is this line less the other, so that a positive one is a higher binding energy. Its initial-state part is the change in the depth of the shell's Kohn–Sham level without a hole, and its final-state part is the rest, which is negative where the hole is better screened. Satellites, multiplets and vibrations are left out.", "method": "Plane-wave PAW DFT in VASP 6.6.1, in r²SCAN, RPBE and PBEsol, all on that one structure, with a cutoff of 450 eV, real-space projectors, Gaussian smearing of 0.15 eV, a Γ-centred 3×3 mesh, and the Coulomb kernel cut off across the vacuum. The PAW files are Ru, Al_GW, H and C. Each energy is the difference of two self-consistent total energies, with and without the hole (ΔSCF). The hole is spherical and has no spin, and the rest of the core is frozen. The runs have no spin. The electron goes to the Fermi level. Our own classical correction, for a charge and its mirror image with the calculated dipole, takes out the repulsion of the hole's periodic images. Charges are Bader's, from critic2, and count the hole's own. They're only a rough guide to a shift, since a hole makes its atom's basin swell, and the border between two atoms of one element moves easily. So a species' gain of Bader electrons overstates what the hole draws from the slab, most of all where its atom is bonded to the surface. A bond here is a distance within about 0.4 Å of the sum of two covalent radii. For H that is 0.3 Å, but one of the species' that bridges to the surface stays bonded until it's about a fifth further off than in the free molecule.", "scale": "The calculation gives only differences, so each functional is made to match one measured line of each element, which no shift depends on: Al 2p3/2 at 72.7 eV from the Fermi level in aluminium (as given by Preobrajenski et al., 2021); C 1s at 290.84 eV in CH4 gas (as given by Wang and Chong, 2025); Ru 3d5/2 at 280 eV from the Fermi level in ruthenium (as given by the X-Ray Data Booklet).", "known_errors": "Our lab check was on faces of metals, clean and with atoms or small molecules. r²SCAN missed 19 measured shifts of the substrate's own top atoms by 0.07 eV on average, or 20% of their mean size (RPBE by 0.06 eV and PBEsol by 0.06 eV), and by 0.1 at most, and had the right sign in 15 of the 15 of 0.2 eV or more. It missed 34 binding energies by 0.20 eV on average, or 0.05% (RPBE by 0.26 eV and PBEsol by 0.27 eV), and by 0.7 at most. In a change of those from one species or surface to another it missed by 0.29 eV, or 23% of the changes' mean size. That met our own marks. It had no case like this one, with such a species on this sort of substrate, so these values' errors may be larger. The scale of Al and Ru is set in a metallic crystal, and carries over to other materials less well. On such scales r²SCAN's binding energies of gases were off from measurements by -0.1 to +0.1 eV for Sn, -1.2 to -0.3 eV for Ti, -1.1 to -0.3 eV for Cr, +0.3 to +0.4 eV for Fe and +0.2 to +0.9 eV for Co (at most 0.3%), and no other element was tested. A distance between such a line and another element's has that error too, and shifts between like compounds should be surer. On the molecules by which we chose the PAW files, r²SCAN's shifts differed on average from those of all-electron PySCF, whose whole core relaxes, by 0.15 eV for Al (6%; 6 molecules; 0.09 eV in the final-state part alone), 0.05 eV for C (1%; 10 molecules; 0.03 eV in the final-state part alone) and 0.34 eV for Ru (5%; 3 molecules; 0.07 eV in the final-state part alone). In tests on Al, Cu or Ru, a line moved by 0.02 eV on average and 0.07 at most with the holes twice as far apart, at the same coverage (6 holes, in PBEsol); by 0.01 eV on average and 0.02 at most with a finer k-mesh (6 holes, in PBEsol); by 0.04 eV on average and 0.14 at most with a cutoff of 600 eV and exact projectors (6 holes, in r²SCAN). At the top of a tall species the holes' distance moved one by 0.11 eV. No thicker slab of a metal was tested. No shift of a surface species from a free molecule was checked against measurements, and such a one also has the error of the face's vacuum level. The lines are for this coverage, and include the field of the species in the other cells. In three PBEsol tests outside metals, a quarter of the coverage moved a line by 0.14 to 0.37 eV, or 14 to 27% of the species' change to the vacuum level. A line also depends on its structure: bonds 0.02 Å shorter moved one molecule's Hf 4f by 0.22 eV.", "doubts_on_the_structure": ["It counts as whole, but has 1 Al–H bond stretched by over 18%, and so has gone part of the way to a reaction."], "substrate": {"about": "Its own lines are of a hole in a supercell of 128 atoms of the bulk crystal, at the slab's calculated lattice. The scales' crystals have lattices of their own, so even a pure metal's line can differ a little from the one that sets its scale.", "binding_energy_eV": {"Ru 3d5/2": {"r²SCAN": 278.67, "RPBE": 278.71, "PBEsol": 278.68}, "Al 2p3/2": {"r²SCAN": 71.62, "RPBE": 71.71, "PBEsol": 71.67}}, "clean_face's_work_function_eV": {"r²SCAN": 4.75, "RPBE": 4.58, "PBEsol": 4.8}, "work_function_with_the_species_in_r²SCAN_eV": 4.89}, "lines": [{"line": "Al 2p3/2", "atom": "Al1", "which_is": "Al in AlHMe2, bonded to H and 2 C, and to 2 Ru of the surface", "atoms_like_it_with_itself": 1, "bond_lengths_ang": {"H": [1.92], "C": [1.98, 1.98], "surface Ru": [2.56, 2.7]}, "height_over_the_clean_face's_outermost_heavy_atom_ang": 2.2, "binding_energy_eV": {"r²SCAN": 71.8, "RPBE": 71.88, "PBEsol": 71.83}, "shifts": [{"from": "the substrate's own line", "eV": {"r²SCAN": 0.19, "RPBE": 0.17, "PBEsol": 0.16}, "initial-state_part_in_r²SCAN_eV": -0.14, "final-state_part_in_r²SCAN_eV": 0.33}, {"from": "free AlHMe2's Al bonded to H and 2 C", "eV": {"r²SCAN": -3.25, "RPBE": -3.29, "PBEsol": -3.15}, "initial-state_part_in_r²SCAN_eV": -0.12, "final-state_part_in_r²SCAN_eV": -3.13}], "in_r²SCAN": {"bader_charge_without_and_with_the_hole_e": [2.14, 1.53], "species'_gain_of_bader_electrons_with_the_hole": 1.22, "correction_for_the_hole's_images_already_included_eV": -0.02}}, {"line": "C 1s", "atom": "C2", "which_is": "C in AlHMe2, bonded to 3 H and Al", "atoms_like_it_with_itself": 2, "bond_lengths_ang": {"H": [1.09, 1.1, 1.1], "Al": [1.98]}, "height_over_the_clean_face's_outermost_heavy_atom_ang": 3.2, "binding_energy_eV": {"r²SCAN": 282.56, "RPBE": 282.66, "PBEsol": 282.67}, "shifts": [{"from": "free AlHMe2's C bonded to 3 H and Al", "eV": {"r²SCAN": -2.35, "RPBE": -2.4, "PBEsol": -2.28}, "initial-state_part_in_r²SCAN_eV": -0.04, "final-state_part_in_r²SCAN_eV": -2.31}], "in_r²SCAN": {"bader_charge_without_and_with_the_hole_e": [-0.73, -1.35], "species'_gain_of_bader_electrons_with_the_hole": 0.42, "correction_for_the_hole's_images_already_included_eV": -0.11}}, {"line": "Ru 3d5/2", "atom": "Ru3", "which_is": "surface Ru bonded to H, 6 Al and 4 Ru, and to Al of the species", "atoms_like_it_with_itself": 1, "bond_lengths_ang": {"H": [1.66], "Al": [2.56, 2.56, 2.58, 2.59, 2.62, 2.67], "Ru": [2.94, 3.02, 3.02, 3.1], "species Al": [2.56]}, "height_over_the_clean_face's_outermost_heavy_atom_ang": 0.1, "binding_energy_eV": {"r²SCAN": 278.96, "RPBE": 278.98, "PBEsol": 278.92}, "shifts": [{"from": "the substrate's own line", "eV": {"r²SCAN": 0.29, "RPBE": 0.27, "PBEsol": 0.24}, "initial-state_part_in_r²SCAN_eV": 0.25, "final-state_part_in_r²SCAN_eV": 0.04}], "in_r²SCAN": {"bader_charge_without_and_with_the_hole_e": [-1.96, -1.8], "correction_for_the_hole's_images_already_included_eV": 0.0}}, {"line": "Ru 3d5/2", "atom": "Ru4", "which_is": "surface Ru bonded to 6 Al and 4 Ru, and to Al of the species", "atoms_like_it_with_itself": 1, "bond_lengths_ang": {"Al": [2.57, 2.58, 2.58, 2.58, 2.58, 2.6], "Ru": [2.87, 2.97, 2.98, 3.1], "species Al": [2.7]}, "height_over_the_clean_face's_outermost_heavy_atom_ang": 0.0, "binding_energy_eV": {"r²SCAN": 278.54, "RPBE": 278.58, "PBEsol": 278.56}, "shifts": [{"from": "the substrate's own line", "eV": {"r²SCAN": -0.12, "RPBE": -0.13, "PBEsol": -0.12}, "initial-state_part_in_r²SCAN_eV": -0.07, "final-state_part_in_r²SCAN_eV": -0.05}], "in_r²SCAN": {"bader_charge_without_and_with_the_hole_e": [-2.01, -1.79], "correction_for_the_hole's_images_already_included_eV": 0.0}}], "agreement_of_the_functionals": {"shifts_whose_sign_they_agree_on": 5, "shifts_whose_sign_they_disagree_on": 0, "their_mean_span": "0.07 eV, or 6% of the shifts' mean size"}, "clean_face's_top_atoms'_binding_energies_in_r²SCAN_eV": ["Ru bonded to 6 Al and 4 Ru, 0.0 Å deep: 278.53", "Al bonded to 6 Ru and 4 Al, 0.0 Å deep: 71.71", "Al bonded to 8 Ru and 6 Al, 2.1 Å deep: 71.68", "Ru bonded to 8 Al and 6 Ru, 2.1 Å deep: 278.81"], "structure": {"about": "In Å, with z along the outward normal. The atoms with lines are numbered, and the rest of the species and the slab's nearest atoms follow.", "cell_ang": [[11.907, 0.0, 0.0], [-5.954, 8.42, 0.0], [0.0, 0.0, 21.0]], "atoms": ["Al1 0.00 0.00 0.00", "C2 0.27 -1.66 1.06", "Ru3 -1.49 0.03 -2.09", "Ru4 1.61 0.02 -2.17", "H -1.86 0.07 -0.47", "H -0.29 -1.57 1.99", "H 1.33 -1.77 1.33", "H -0.05 -2.59 0.57", "C 0.39 1.63 1.06", "H 1.46 1.71 1.28", "H 0.09 2.58 0.60", "H -0.13 1.55 2.02", "Al -2.92 2.15 -2.16", "Al -2.93 -2.09 -2.16", "Al 3.05 0.03 -4.29", "Al 0.07 -2.04 -2.18", "Al 3.05 -2.12 -2.17", "Al 0.07 2.09 -2.18", "Al 3.05 2.17 -2.18", "Al 0.07 0.03 -4.26", "Al -2.93 0.03 -4.28", "Ru 4.48 0.03 -2.17", "Ru -4.42 0.03 -2.18", "Ru 1.55 -2.08 -4.27", "Ru 1.55 2.13 -4.27", "Ru -1.43 -2.07 -4.26", "Ru -1.42 2.13 -4.26", "Ru 4.54 4.25 -2.19", "Ru 1.53 4.24 -2.18", "Ru 1.53 -4.18 -2.18", "Ru 4.55 -4.19 -2.19"]}, "run_times": ["the ground state of a slab in VASP, in PBEsol and then RPBE and then r²SCAN (74 atoms): 1,102 s on 16 vCPUs (AMD EPYC).", "a core hole of a slab in VASP, in PBEsol and then RPBE and then r²SCAN, 4 runs (74 atoms): 629 to 1,191 s each on 16 vCPUs (AMD EPYC, Intel Xeon)."]}